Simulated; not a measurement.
{"material": "amorphous SiO₂/largely crystalline HfO₂ with an oxide layer of 50% Ce and 50% Sr", "family": "dipole layers between amorphous silica and largely crystalline hafnia", "design": {"dopant": "Sr", "codopant": "Ce", "share": 50}, "added_cations_1e14_per_cm2": {"Ce": 3.63, "Sr": 3.63}, "method": "Learned potentials made this structure. NEP89 quenched the two films, and PET-MAD relaxed them, and then, with every mass set to 25 u, melted the middle of the stack at 5000 K, held it at 3200 K for 4.5 ps, cooled it to 1400 K in 9 ps and then to 100 K, and relaxed it. r²SCAN at 500 eV (PAW, Γ point, dipole correction) then relaxed it for up to 12 steps, towards 0.12 eV/Å. Atoms tagged 0 stayed where the potentials put them, and those tagged 2 moved as one body. The undoped stacks' and crystalline oxides' values were calculated beforehand in the DFT code, with the same PAW files. A threshold shift is the vacuum step of a blank, which is the same stack with a layer of HfO₂, less this stack's.", "check_against_measurements": "This method missed its check: for six elements, differences between mean shifts were 0.32 V off, where 0.25 was allowed and predicting no change gives 0.44. That supports a large change's direction, and not its size. The other quantities are unchecked. No measured shift was compared for Ce. Measured with Sr alone, in other stacks: the most negative of five caps of unknown dose (Kirsch et al., Applied Physics Letters, 2008), whose shifts were 0.25 to 0.6 V in size (Sivasubramani et al., VLSI Symposium 2007).", "limits": "There is no silicon channel, gate metal or fixed charge, and the layer was put at the interface by hand. The potentials have no explicit long-range electrostatics. PET-MAD's energies favour large dipoles more than r²SCAN's do, so it probably exaggerates differences between layers. The slab's free faces can set its gap. The melt's height is fixed by an assumed volume for each oxide, which the added thickness mostly repeats.", "note": "This is one small glass. Its step scatters from glass to glass by 0.6 to 1.2 V, depending on the layer, so only the mean of many is a prediction. A state's shares are as the DFT code divides it among the atoms, and another division would give other shares.", "zero_of_the_shifts": "The blank only adds HfO₂ to HfO₂, which should shift nothing, yet its vacuum step lies 0.26 ± 0.05 V from that of the stack with no layer, for an unknown cause. So the zero of these shifts is unsure by about that much, and those from the blank were mostly more negative than the measured ones.", "threshold_shift_of_all_cells_V": {"mean": -0.709, "standard_error": 0.071, "cells": 123, "mean_from_the_stack_with_no_layer": -0.44}, "r2SCAN": {"vacuum_step_hafnia_less_silica_eV": -1.174, "slab_gap_eV": 1.666, "highest_filled_state_shares": {"Si": 0.04, "O": 0.94, "Hf": 0.0, "Ce": 0.0, "Sr": 0.01}, "lowest_empty_state_shares": {"Si": 0.0, "O": 0.04, "Hf": 0.0, "Ce": 0.96, "Sr": 0.0}, "threshold_shift_V": -0.968, "largest_force_left_eV_per_angstrom": 0.115, "dopants": {"Ce": {"effective_coordination_number": 5.21, "oxygen_bond_angstrom": 2.238, "share_of_its_oxygens_on_Si": 0.6, "share_of_its_oxygens_on_Hf": 0.4}, "Sr": {"effective_coordination_number": 5.54, "oxygen_bond_angstrom": 2.56, "share_of_its_oxygens_on_Si": 0.76, "share_of_its_oxygens_on_Hf": 0.12}}, "Si_O_Si_bridges": 39, "oxygens_on_one_Si": 18, "O_O_bonds": 0}, "structure_from_the_learned_potentials": {"cell_angstrom": [10.5, 10.5, 29.0], "elements": "Si Si O O O Si O Si Si O O Si O O Si O O O O O O Si O O Si Si Si Si O O O Si O O O O Si O Si O O O O O Si O O O Si O O Si O Si O O Si O O O Si O Si O O O O O Si O Si O Hf O Hf O O O O O O O O O Hf Hf Hf Hf O O O O O O O Hf Hf Hf O O O O O Hf Hf O O O O Hf O Hf O O O Hf O Hf Hf O Hf O O Hf O O O O Hf Hf Hf O Hf O O O O O Hf O Hf O O O Ce O O O O O Sr Sr O Ce O O O Sr O O Ce Sr O Ce", "tags": "11010011101110000100101101000010011000100000001101111100010111110011101111111111112121212122211211222122222122221212212212121221212111212111122211111111111111111111", "positions_angstrom": [[9.664, 6.96, 11.417], [5.631, 7.455, 9.353], [6.332, 1.3, 5.024], [3.875, 0.988, 12.126], [5.314, 8.679, 8.231], [4.929, 1.329, 5.877], [5.525, 2.332, 10.625], [8.246, 4.382, 10.344], [9.875, 1.865, 11.372], [9.841, 3.925, 6.751], [6.818, 4.579, 11.08], [7.119, 8.406, 12.001], [0.884, 2.657, 11.25], [1.359, 10.039, 5.27], [8.41, 9.022, 7.218], [3.289, 8.158, 5.451], [5.456, 6.79, 6.247], [9.116, 5.736, 10.451], [3.045, 9.826, 7.463], [9.927, 9.384, 6.789], [4.314, 6.548, 9.838], [8.284, 3.799, 7.212], [3.004, 2.322, 9.861], [9.768, 1.356, 12.875], [10.483, 0.13, 5.916], [1.401, 3.878, 15.196], [7.74, 1.018, 5.798], [6.879, 6.454, 6.942], [4.402, 2.863, 5.958], [0.426, 1.409, 6.786], [2.438, 3.794, 13.935], [3.821, 6.833, 6.23], [3.861, 0.31, 5.187], [6.342, 2.834, 13.162], [2.348, 7.384, 14.673], [8.003, 7.577, 6.613], [0.567, 2.962, 7.177], [3.082, 6.84, 7.708], [1.683, 3.238, 9.932], [7.867, 2.301, 6.785], [8.279, 9.181, 8.81], [9.19, 0.723, 5.044], [6.716, 6.516, 8.561], [3.444, 5.372, 5.603], [4.472, 10.071, 8.237], [1.948, 3.514, 6.603], [5.941, 1.376, 18.306], [4.315, 0.061, 9.752], [2.856, 9.693, 5.833], [8.336, 7.38, 12.353], [8.859, 3.083, 11.099], [3.305, 5.695, 8.892], [6.164, 7.919, 10.788], [8.35, 6.683, 16.566], [8.104, 3.951, 8.804], [0.556, 2.949, 8.795], [3.469, 4.04, 6.553], [9.733, 0.611, 10.278], [7.447, 10.14, 6.58], [0.486, 2.589, 15.298], [5.788, 3.507, 11.752], [4.444, 4.235, 12.228], [2.322, 9.03, 14.776], [0.445, 6.557, 12.199], [3.98, 4.497, 8.058], [5.157, 0.792, 7.411], [2.178, 4.873, 9.825], [7.856, 9.754, 11.397], [4.165, 1.435, 10.617], [7.414, 4.981, 6.517], [8.999, 9.644, 10.219], [9.938, 8.369, 10.569], [7.699, 1.376, 19.791], [6.085, 3.748, 16.196], [7.74, 6.603, 19.838], [6.932, 6.769, 15.842], [9.398, 7.944, 20.321], [7.319, 0.914, 15.056], [9.338, 2.743, 20.299], [8.967, 10.047, 16.827], [0.908, 10.432, 18.698], [2.42, 4.374, 16.432], [2.41, 9.547, 23.968], [5.898, 7.416, 20.21], [2.408, 2.863, 22.442], [2.443, 9.082, 18.378], [5.907, 8.112, 22.448], [9.367, 4.097, 18.491], [4.158, 6.709, 21.962], [9.493, 5.417, 20.028], [9.409, 9.543, 23.972], [7.658, 9.231, 22.155], [2.407, 1.487, 23.915], [0.6, 7.926, 18.284], [2.426, 2.458, 20.248], [4.16, 0.198, 23.54], [4.066, 6.611, 19.719], [9.477, 9.336, 18.637], [2.408, 6.737, 23.917], [0.658, 9.23, 22.152], [0.661, 6.71, 21.961], [0.608, 2.896, 18.392], [0.658, 3.98, 22.149], [5.908, 2.864, 22.442], [7.659, 0.196, 23.541], [2.406, 4.296, 23.969], [7.656, 6.711, 21.962], [7.49, 10.038, 18.924], [4.157, 1.46, 21.958], [7.659, 5.447, 23.541], [0.661, 1.459, 21.956], [9.408, 2.863, 22.442], [9.433, 0.271, 20.11], [5.91, 4.292, 23.971], [8.872, 5.14, 16.781], [4.158, 5.447, 23.543], [7.66, 1.459, 21.958], [5.926, 3.534, 18.109], [0.659, 5.446, 23.54], [9.409, 6.734, 23.915], [0.67, 6.575, 19.842], [4.159, 3.981, 22.154], [7.277, 4.856, 18.964], [9.408, 8.113, 22.446], [2.385, 7.937, 20.258], [4.161, 9.233, 22.151], [9.408, 1.483, 23.911], [3.873, 2.642, 18.13], [2.409, 8.113, 22.445], [4.256, 1.495, 19.719], [0.659, 0.198, 23.538], [5.965, 2.581, 20.349], [2.406, 3.995, 18.49], [3.777, 10.206, 19.271], [5.908, 9.541, 23.976], [4.52, 4.942, 18.726], [9.409, 4.294, 23.969], [2.356, 5.362, 20.021], [7.073, 0.259, 16.972], [8.104, 2.462, 18.037], [0.528, 1.515, 19.849], [5.909, 1.481, 23.909], [7.659, 3.981, 22.152], [5.906, 6.732, 23.917], [0.978, 6.66, 16.274], [3.633, 7.438, 17.928], [9.524, 7.482, 15.754], [3.822, 9.423, 14.284], [5.784, 9.487, 16.251], [4.649, 6.003, 14.365], [9.248, 9.648, 14.333], [1.79, 1.442, 13.424], [2.202, 9.212, 16.395], [4.629, 3.851, 14.589], [8.266, 7.449, 18.044], [0.692, 5.358, 18.135], [4.235, 1.72, 14.835], [8.584, 3.003, 14.702], [0.462, 5.178, 14.906], [6.39, 8.832, 13.363], [5.462, 0.472, 13.814], [2.622, 5.946, 12.575], [1.119, 9.726, 14.024], [5.042, 7.683, 15.486]]}, "structure_after_r2SCAN": {"cell_angstrom": [10.5, 10.5, 29.0], "elements": "Si Si O O O Si O Si Si O O Si O O Si O O O O O O Si O O Si Si Si Si O O O Si O O O O Si O Si O O O O O Si O O O Si O O Si O Si O O Si O O O Si O Si O O O O O Si O Si O Hf O Hf O O O O O O O O O Hf Hf Hf Hf O O O O O O O Hf Hf Hf O O O O O Hf Hf O O O O Hf O Hf O O O Hf O Hf Hf O Hf O O Hf O O O O Hf Hf Hf O Hf O O O O O Hf O Hf O O O Ce O O O O O Sr Sr O Ce O O O Sr O O Ce Sr O Ce", "tags": "11010011101110000100101101000010011000100000001101111100010111110011101111111111112121212122211211222122222122221212212212121221212111212111122211111111111111111111", "positions_angstrom": [[9.688, 7.011, 11.385], [5.634, 7.462, 9.346], [6.332, 1.3, 5.024], [3.866, 1.039, 12.097], [5.314, 8.679, 8.231], [4.929, 1.329, 5.877], [5.506, 2.41, 10.593], [8.26, 4.434, 10.325], [9.88, 1.9, 11.31], [9.841, 3.925, 6.751], [6.826, 4.654, 11.041], [7.148, 8.483, 11.934], [0.888, 2.675, 11.236], [1.359, 10.039, 5.27], [8.41, 9.022, 7.218], [3.289, 8.158, 5.451], [5.456, 6.79, 6.247], [9.161, 5.772, 10.417], [3.045, 9.826, 7.463], [9.927, 9.384, 6.789], [4.327, 6.549, 9.83], [8.284, 3.799, 7.212], [3.002, 2.341, 9.826], [9.739, 1.362, 12.8], [10.483, 0.13, 5.916], [1.274, 3.834, 15.103], [7.74, 1.018, 5.798], [6.879, 6.454, 6.942], [4.402, 2.863, 5.958], [0.426, 1.409, 6.786], [2.351, 3.846, 13.878], [3.821, 6.833, 6.23], [3.861, 0.31, 5.187], [6.305, 2.954, 13.117], [2.068, 7.427, 14.979], [8.003, 7.577, 6.613], [0.567, 2.962, 7.177], [3.082, 6.84, 7.708], [1.686, 3.257, 9.92], [7.867, 2.301, 6.785], [8.279, 9.181, 8.81], [9.19, 0.723, 5.044], [6.716, 6.516, 8.561], [3.444, 5.372, 5.603], [4.472, 10.071, 8.237], [1.948, 3.514, 6.603], [5.767, 1.479, 18.255], [4.328, 0.09, 9.744], [2.856, 9.693, 5.833], [8.336, 7.424, 12.273], [8.868, 3.142, 11.108], [3.309, 5.701, 8.891], [6.15, 7.974, 10.77], [8.013, 6.813, 16.572], [8.104, 3.951, 8.804], [0.556, 2.949, 8.795], [3.469, 4.04, 6.553], [9.765, 0.66, 10.198], [7.447, 10.14, 6.58], [0.494, 2.462, 15.22], [5.766, 3.6, 11.702], [4.426, 4.361, 12.163], [2.183, 9.071, 14.821], [0.444, 6.62, 12.217], [3.98, 4.497, 8.058], [5.157, 0.792, 7.411], [2.166, 4.89, 9.808], [7.904, 9.81, 11.328], [4.17, 1.476, 10.591], [7.414, 4.981, 6.517], [9.048, 9.682, 10.172], [9.994, 8.414, 10.533], [7.537, 1.502, 19.733], [5.936, 3.829, 16.162], [7.592, 6.758, 19.8], [6.502, 6.747, 16.111], [9.281, 8.102, 20.247], [7.202, 1.052, 15.008], [9.193, 2.883, 20.253], [8.809, 10.165, 16.758], [0.747, 10.558, 18.63], [2.126, 4.464, 16.383], [2.268, 9.688, 23.907], [5.753, 7.564, 20.171], [2.265, 3.004, 22.382], [2.287, 9.248, 18.298], [5.765, 8.253, 22.388], [9.196, 4.232, 18.52], [4.016, 6.849, 21.902], [9.337, 5.579, 20.02], [9.267, 9.684, 23.912], [7.515, 9.371, 22.095], [2.265, 1.628, 23.854], [0.468, 8.049, 18.107], [2.273, 2.619, 20.179], [4.018, 0.338, 23.479], [3.924, 6.745, 19.688], [9.334, 9.481, 18.559], [2.266, 6.878, 23.857], [0.516, 9.371, 22.092], [0.519, 6.85, 21.901], [0.434, 3.018, 18.341], [0.516, 4.121, 22.089], [5.766, 3.005, 22.382], [7.517, 0.337, 23.48], [2.264, 4.436, 23.908], [7.514, 6.851, 21.901], [7.347, 10.169, 18.85], [4.015, 1.6, 21.898], [7.516, 5.588, 23.481], [0.518, 1.599, 21.896], [9.266, 3.004, 22.382], [9.279, 0.421, 20.034], [5.767, 4.432, 23.911], [8.744, 5.349, 16.791], [4.016, 5.588, 23.483], [7.517, 1.6, 21.897], [5.778, 3.671, 18.072], [0.517, 5.587, 23.48], [9.266, 6.875, 23.855], [0.521, 6.749, 19.763], [4.016, 4.122, 22.094], [7.127, 5.027, 18.918], [9.266, 8.254, 22.386], [2.221, 8.075, 20.182], [4.019, 9.374, 22.09], [9.266, 1.624, 23.85], [3.735, 2.81, 18.078], [2.267, 8.254, 22.385], [4.099, 1.642, 19.663], [0.517, 0.338, 23.478], [5.815, 2.736, 20.282], [2.237, 4.12, 18.438], [3.569, 10.362, 19.273], [5.765, 9.682, 23.916], [4.374, 5.123, 18.636], [9.267, 4.434, 23.909], [2.2, 5.514, 19.942], [6.903, 0.376, 16.893], [7.911, 2.636, 18.032], [0.382, 1.64, 19.787], [5.767, 1.622, 23.849], [7.517, 4.122, 22.092], [5.763, 6.873, 23.857], [0.425, 6.528, 16.145], [3.582, 7.644, 17.913], [9.064, 7.554, 15.571], [3.652, 9.229, 14.102], [5.633, 9.643, 16.065], [4.362, 6.061, 14.507], [9.07, 9.772, 14.286], [1.772, 1.402, 13.385], [2.429, 9.572, 16.351], [4.578, 3.883, 14.491], [8.117, 7.622, 18.012], [0.49, 5.471, 18.12], [4.125, 1.726, 14.786], [8.602, 3.028, 14.428], [0.131, 4.968, 14.764], [6.466, 8.983, 13.288], [5.327, 0.38, 13.859], [2.646, 6.086, 12.615], [0.954, 9.733, 14.095], [4.626, 7.697, 15.779]]}, "run_times": ["melt and quench of 2 cells with the learned potential PET-MAD, 64 runs (164 atoms): 2,319 to 6,924 s each on 4 vCPUs (AMD EPYC, Intel Xeon).", "r²SCAN relaxation, 128 runs (164 atoms): 512 to 8,379 s each on 16 vCPUs (AMD EPYC, Intel Xeon).", "HSE06 single point, 4 runs (164 atoms): 915 to 1,430 s each on 16 vCPUs (Intel Xeon)."]}